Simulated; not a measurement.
{"formula": "Rb3CuCd2Cl9", "space_group": "P-3m1", "property": "magnetic ground state among collinear orders", "method": {"name": "r²SCAN+rVV10", "program": "dft", "known_error": "On oxides and halides that come out as metals without a U in our tests, it told rightly whether a magnet has a net moment or is an antiferromagnet in 25 of 44, and gave moments to 32 of 38 that have no magnetic order. Its competing phases and elements may have used any of our builds. Put on one zero, their energies agreed within 0.13 meV per atom in nine of ten, but about one magnetic run in fifty ended in another state."}, "notes": ["The moments are spins alone, and a site's is that within a sphere whose radius is about 0.4 of its atom's shortest bond.", "A label such as Cl2 counts that element's sites, in the structure's order.", "Without a U, r²SCAN+rVV10 can turn an insulating oxide or halide with moments into a metal.", "r²SCAN+rVV10 can give a metal moments that are too large, or that the real one lacks, and can choose the wrong order."], "caution": "Some of these results are doubtful; see the notes after them.", "structure": {"cell": {"a": 7.143, "c": 8.78}, "sites": [["Rb", "1a", 0, 0, 0], ["Rb", "2d", "1/3", "2/3", 0.3342], ["Cu", "1b", 0, 0, 0.5], ["Cd", "2d", "1/3", "2/3", 0.8226], ["Cl", "3e", 0.5, 0, 0], ["Cl", "6i", 0.1602, 0.8398, 0.6576]], "relaxed_in": "r²SCAN+rVV10", "starting_structure": "a calculated one from the Alexandria database"}, "values": {"magnetic_order": "ferromagnetic", "kind_of_order_is_decided_in_this_method": false, "net_moment_μB_per_formula_unit": 1.0, "magnetisation_T": 0.03, "site_moments_μB": {"Cu": 0.55, "Cl2": 0.06}, "spin_polarisation_at_fermi_level_percent": -100, "whole_band_gap_of_the_insulating_spin_eV": 2.41, "list_of_orders": [{"order": "parallel spins", "energy_meV_per_magnetic_atom": 0}, {"order": "spins opposed in none of the Cu–Cu pairs at 7.14 Å and all at 8.78 Å", "energy_meV_per_magnetic_atom": 0.4}, {"order": "spins opposed in 1/3 of the Cu–Cu pairs at 7.14 Å and none at 8.78 Å", "energy_meV_per_magnetic_atom": 18.6}, {"order": "spins opposed in 2/3 of the Cu–Cu pairs at 7.14 Å and none at 8.78 Å", "energy_meV_per_magnetic_atom": 51}]}, "ground_state": {"method": "r²SCAN+rVV10", "program": "dft", "energy_above_hull_meV_per_atom": 39}, "notes_on_the_results": {"notes": ["By their coarse meshes of k-points, the list's energies can be several meV off.", "The polarisation is averaged over about 0.1 eV, and is negative since it favours the minority spin.", "The magnetic order is undecided, since the lowest states are too close to rank with confidence. One of them has opposed spins and no net moment, and the values are for another.", "This is the lowest state found from eight collinear starts. The list's distances and energies, per Cu, are from rougher runs with fewer k-points, on the structure relaxed from parallel spins. With the full k-points, and relaxed only where that promised a gain, the best other state lies 0.5 meV per Cu higher. The list leaves out further states, from +53 up.", "The Cu ions lie on a symmetry axis and, by a rough count from the net moment, may have their d level partly filled. Uniform strains that split it led to no clearly lower state, but no run started from a Jahn–Teller distortion that alternates from ion to ion. So r²SCAN+rVV10 could have missed a gap that needs such a distortion, or an order of the orbitals or charges.", "The ground state's Fermi level lies about 0.3 eV below a gap of about 1.7 eV, with 1 hole between them for every 15 atoms. It is a half-metal, with its gap in the majority spin."]}}